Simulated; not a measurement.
{"formula": "TiSi2", "space_group": "Fddd", "property": "dilute substitutional solute", "of": {"solute": "Y"}, "method": {"name": "r²SCAN supercell, relaxed in a fixed cell and corrected for its strain", "program": "dft", "known_error": "In pure non-magnetic metals, plain r²SCAN missed 22 measured heats of solution by 0.13 eV on average and up to 0.5, 32 changes of volume by 0.6 Å³ and up to 3.8, with transition metals' the worst, and 18 bindings with a vacancy by 0.07 eV and up to 0.2, and all three heats at saturation were 0.3 to 0.7 eV too high; no compound was checked."}, "notes": ["One atom of Y took the place of one of Ti or Si in a supercell of 48 atoms that repeats every 9.5 Å, and the atoms were relaxed in the fixed cell. Each of two unlike sites was calculated.", "No site between the atoms was calculated. Each relaxation kept its starting symmetry, so a lower form with less would have been missed. Zero-point motion and the entropy of vibrations are left out.", "The remaining notes are on the crystal's structure and ground state.", "A real form can lie above another if it is made at high pressure or temperature. DFT can also misrank two forms, as r²SCAN puts rutile above anatase, and hcp Co above bcc."], "caution": "Some of these results are doubtful; see the notes after them.", "values": {"replaces": "Ti", "heat_of_solution_from_its_element_eV": 0.75, "chemical_potential_of_the_replaced_atom_for_that_heat_from_its_element_eV": -1.59, "heat_of_solution_at_saturation_eV": 2.68, "change_of_volume_Å3_per_solute_atom": 16.0}, "structure": {"origin_choice": 2, "cell": {"a": 4.777, "b": 8.229, "c": 8.523}, "sites": [["Ti", "8a", 0.125, 0.125, 0.125], ["Si", "16f", 0.125, 0.4624, 0.125]], "relaxed_in": "r²SCAN", "starting_structure": "a measured one from the Crystallography Open Database"}, "ground_state": {"method": "r²SCAN", "program": "dft", "energy_above_hull_meV_per_atom": 23, "magnetic_order": "none"}, "notes_on_the_results": {"notes": ["Its heat of solution on Ti is 0.75 eV, counted from hcp Y (space group P6_3/mmc, ferromagnetic in r²SCAN, unlike the real metal; the moments lower it by about 40 meV per atom). That is for the growth of the host that favours the solute most, with a chemical potential, counted from the element at 0 K, of −1.59 eV for Ti, in equilibrium with elemental Si. It would be 2.36 eV on Si, in the growth that favours each. At saturation the heat on Ti is 2.68 eV, with chemical potentials, counted from the elements at 0 K, of −1.93 eV for Y and −1.59 eV for Ti, in equilibrium with elemental Si and solid Y₃Si₅ from our own calculations. The higher that is, the less dissolves.", "Relaxing moves the nearest atoms: 10 Si by 0.10 Å outwards on average. By the cell's stress and the host's bulk modulus, each atom of Y would swell the crystal by 16.0 Å³, or 115% of a mean atom's volume. For the fixed cell's strain, 0.12 eV has been taken off its energy there. For so large a misfit, larger cells changed the heats by up to 0.2 eV in our tests. No moment was put on the solute.", "The remaining notes are on the crystal's structure and ground state.", "The crystal lies 23 meV per atom above another structure of this formula, one from the Materials Project in space group Cmcm."]}, "run_times": {"this_property": ["Choice of a supercell: 3 s on 16 vCPUs (Intel Xeon).", "r²SCAN single point, 3 runs (6 atoms, 12×12×12 k-mesh): 8 to 13 s each on 4 vCPUs, summing to 33 s.", "r²SCAN single point, 4 runs (48 atoms): from 28 s (3×3×3 k-mesh, spin-polarised) to 2.7 min (6×6×6 k-mesh) on 16 vCPUs, summing to 5.0 min.", "r²SCAN relaxation in a fixed cell, 4 runs (48 atoms, 3×3×3 k-mesh): from 22 s (5 steps) to 33 s (6 steps) on 16 vCPUs (AMD EPYC), summing to 1.8 min.", "Together these used 1.9 vCPU-hours.", "Its runs, timed or not, include those on the perfect crystal, but not any shared ones behind its elements' energies and its competing phases."]}}